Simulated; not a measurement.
{"formula": "Sc0.25Mg0.75B2", "space_group": "P6/mmm", "property": "random alloy", "of": {"alloy": "Sc1-xMgxB2", "x": 0.75}, "method": {"name": "r²SCAN on a special quasirandom cell of 60 atoms, at 0 K and without the entropy of mixing", "program": "The DFT code, and icet 4.0 for the arrangement", "known_error": "We have no test on such alloys, and in our tests on eight alloys of two metals, the mixing energy missed the measured or fitted one by 17 meV per atom on average, and by 48 in Cu–Au."}, "notes": ["Neither end member was found to have moments, and the cell was calculated without spin.", "The distances are means over each shared site's 12 nearest atoms."], "structure": {"cell": {"a": 3.084, "c": 3.527}, "sites": [[{"Sc": 0.25, "Mg": 0.75}, "1a", 0, 0, 0], ["B", "2d", "1/3", "2/3", 0.5]], "relaxed_in": "r²SCAN", "starting_structure": "one between the relaxed ScB2 and MgB2, both begun in the structure of ScB2, which is a measured one from the Crystallography Open Database"}, "values": {"mixing_energy_meV_per_atom": -0.6, "interaction_parameter_eV_per_shared_site": -0.01, "formation_energy_eV_per_atom": -0.363, "density_g_per_cm3": 2.92, "volume_Å3_per_atom": 9.68, "volume_above_vegards_law_percent": 0.1, "mean_nearest_neighbour_distances_Å": {"Sc–B": 2.5, "Mg–B": 2.51}}, "ground_state": {"method": "r²SCAN", "program": "dft", "energy_above_hull_meV_per_atom": 0}, "notes_on_the_results": {"notes": ["The mixing energy takes the end members on the cell's own k-points, and would be −0.6 meV per atom with them on their usual meshes. In our tests on small cells of metals, the k-points left errors of up to 4 meV per atom in the mixing energy.", "The structure is the supercell's average, in ScB2's symmetry, and the atoms lie up to 0.04 Å from its sites. A learned potential took the relaxation's first steps, and DFT finished it.", "The formation energy is relative to hcp Mg, hcp Sc (ferromagnetic in r²SCAN, unlike the real metal; the moments lower that metal by about 40 meV per Sc atom) and α-rhombohedral B."]}, "run_times": {"this_property": ["r²SCAN single point, 4 runs (3 atoms): from 3 s (1,210 k-points, light settings) to 5 s (1,210 k-points, spin-polarised, light settings) on 4 vCPUs (AMD EPYC), summing to 18 s.", "r²SCAN relaxation, 2 runs (3 atoms): 6 s (1,584 k-points, 6 steps) and 13 s (8,379 k-points, 5 steps) on 4 vCPUs (AMD EPYC).", "r²SCAN single point with band energies (3 atoms, 1,617 k-points, bands at 500 k-points): 6 s on 4 vCPUs (AMD EPYC).", "The learned potential PET-MAD, first guess at the structure, which DFT may not use (3 atoms): 17 s on 4 vCPUs (AMD EPYC).", "r²SCAN single point, 6 runs (3 atoms): from 4 s (1,440 k-points, light settings) to 40 s (3,600 k-points) on 4 vCPUs (Intel Xeon), summing to 1.7 min.", "r²SCAN single point (60 atoms, 180 k-points): 2.1 min on 16 vCPUs (Intel Xeon).", "r²SCAN relaxation, 3 runs (3 atoms): from 6 s (648 k-points, 4 steps) to 8 s (1,584 k-points, 5 steps) on 4 vCPUs (Intel Xeon), summing to 21 s.", "r²SCAN relaxation, 2 runs: 12 s (3 atoms, 9,196 k-points, 7 steps) and 2.1 min (60 atoms, 80 k-points, 5 steps) on 16 vCPUs (Intel Xeon).", "r²SCAN single point with band energies (3 atoms, 1,859 k-points, bands at 500 k-points): 7 s on 4 vCPUs (Intel Xeon).", "The learned potential PET-MAD, relaxations of the shaken end members, with the choice of their supercell (60 atoms): 29 s on 4 vCPUs (AMD EPYC).", "icet and the learned potential PET-MAD, search for a special quasirandom structure, and its relaxation to start DFT from (60 atoms): 32 s on 4 vCPUs (Intel Xeon).", "Together these used 87 vCPU-minutes.", "Its runs, timed or not, include those on its pure end members."]}}